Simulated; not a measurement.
{"formula": "In11S16", "space_group": "P-4m2", "property": "electric field gradients and quadrupole couplings", "method": {"name": "r²SCAN", "program": "dft", "known_error": "In our tests on 74 crystals, 83 quadrupole couplings of various elements lay typically 10% from the measured ones, and within 25% four times in five, though small ones can be far off."}, "notes": ["The gradients are for atoms at rest. Vzz is the tensor's principal value of largest size. A coupling is the size of eQVzz/h, for the isotope's tabulated quadrupole moment Q (Stone, IAEA, INDC(NDS)-0833, 2021). A site's number counts its element's sites in the structure's order.", "Spin–orbit coupling is left out, which can move the gradients at and beside In. In our tests it moved some heavy elements' by next to nothing, and Bi's in Bi₂Se₃ by over half."], "caution": "Some of these results are doubtful; see the notes after them.", "values": {"sites": {"In1": {"Vzz_1e21_V_per_m2": 0.8, "asymmetry": 0.0, "Vzz_axis": "along c", "isotope": "115In", "quadrupole_coupling_size_MHz": 14.9, "highest_NQR_line_MHz": 2.49}, "In2": {"Vzz_1e21_V_per_m2": 3.46, "asymmetry": 0.91, "Vzz_axis": "at right angles to c", "isotope": "115In", "quadrupole_coupling_size_MHz": 64.7, "highest_NQR_line_MHz": 10.0}, "In3": {"Vzz_1e21_V_per_m2": 5.84, "asymmetry": 0.03, "Vzz_axis": "at 82° to its shortest bond (to S)", "isotope": "115In", "quadrupole_coupling_size_MHz": 109, "highest_NQR_line_MHz": 18.2}, "In4": {"Vzz_1e21_V_per_m2": -6.57, "asymmetry": 0.07, "Vzz_axis": "towards a neighbouring S", "isotope": "115In", "quadrupole_coupling_size_MHz": 123, "highest_NQR_line_MHz": 20.4}, "S1": {"Vzz_1e21_V_per_m2": 7.13, "asymmetry": 0.05, "isotope": "33S", "quadrupole_coupling_size_MHz": 12.0, "highest_NQR_line_MHz": 5.99}, "S2": {"Vzz_1e21_V_per_m2": 7.83, "asymmetry": 0.11, "isotope": "33S", "quadrupole_coupling_size_MHz": 13.1, "highest_NQR_line_MHz": 6.58}, "S3": {"Vzz_1e21_V_per_m2": -4.99, "asymmetry": 0.34, "isotope": "33S", "quadrupole_coupling_size_MHz": 8.37, "highest_NQR_line_MHz": 4.27}, "S4": {"Vzz_1e21_V_per_m2": 6.45, "asymmetry": 0.08, "isotope": "33S", "quadrupole_coupling_size_MHz": 10.8, "highest_NQR_line_MHz": 5.42}}}, "structure": {"cell": {"a": 7.713, "c": 10.911}, "sites": [["In", "1a", 0, 0, 0], ["In", "2g", 0, 0.5, 0.2553], ["In", "4j", 0.2677, 0, 0.3772], ["In", "4k", 0.2529, 0.5, 0.8664], ["S", "4j", 0.2258, 0, 0.6183], ["S", "4j", 0.2638, 0, 0.1297], ["S", "4k", 0.2384, 0.5, 0.6347], ["S", "4k", 0.2634, 0.5, 0.1121]], "relaxed_in": "r²SCAN", "starting_structure": "a calculated one from the Materials Project"}, "ground_state": {"method": "r²SCAN", "program": "dft", "energy_above_hull_meV_per_atom": 18, "magnetic_order": "none"}, "notes_on_the_results": {"notes": ["By Löwdin's projections, In2's p orbital along the axis of Vzz holds 0.44 electrons, and the two across it 0.48 each on average; In3's p orbital along the axis of Vzz holds 0.49 electrons, and the two across it 0.52 each on average; In4's p orbital along the axis of Vzz holds 0.53 electrons, and the two across it 0.50 each on average. These counts move charge from anions to cations, so they compare only between sites with like neighbours, and to about 0.03 electron. In our tests an imbalance of under 0.2 electron followed the gradient poorly.", "At S1, S2, S3 and S4, a coarser mesh of k-points may change the gradient by up to a quarter, or by 0.04 × 10²¹ V/m² where it is small.", "Where the asymmetry is near 1, Vzz's sign and axis say little.", "The remaining notes are on the crystal's structure and ground state.", "The ground state's Fermi level lies about 1.3 eV above a gap of about 0.8 eV, with 1 electron between them for every 27 atoms."]}, "run_times": {"this_property": ["r²SCAN single point with electric field gradients, 2 runs (27 atoms): 20 s (96 k-points) and 30 s (150 k-points) on 16 vCPUs (AMD EPYC).", "r²SCAN single point (27 atoms, 150 k-points): 29 s on 16 vCPUs (AMD EPYC).", "Together these used 21 vCPU-minutes."]}}